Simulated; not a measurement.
{"material": "amorphous SiO₂/largely crystalline HfO₂ with an oxide layer of 75% Na and 25% Ti", "family": "dipole layers between amorphous silica and largely crystalline hafnia", "design": {"dopant": "Ti", "codopant": "Na", "share": 75}, "added_cations_1e14_per_cm2": {"Na": 5.44, "Ti": 1.81}, "method": "Learned potentials made this structure. NEP89 quenched the two films, and PET-MAD relaxed them, and then, with every mass set to 25 u, melted the middle of the stack at 5000 K, held it at 3200 K for 4.5 ps, cooled it to 1400 K in 9 ps and then to 100 K, and relaxed it. r²SCAN at 500 eV (PAW, Γ point, dipole correction) then relaxed it for up to 12 steps, towards 0.12 eV/Å. Atoms tagged 0 stayed where the potentials put them, and those tagged 2 moved as one body. The undoped stacks' and crystalline oxides' values were calculated beforehand in the DFT code, with the same PAW files. A threshold shift is the vacuum step of a blank, which is the same stack with a layer of HfO₂, less this stack's.", "check_against_measurements": "This method missed its check: for six elements, differences between mean shifts were 0.32 V off, where 0.25 was allowed and predicting no change gives 0.44. That supports a large change's direction, and not its size. The other quantities are unchecked. No measured shift was compared for Na. Measured with Ti alone, in other stacks: about +0.25 V for 1 nm of its oxide (Maeng et al., Applied Physics Letters 96, 082905, 2010).", "limits": "There is no silicon channel, gate metal or fixed charge, and the layer was put at the interface by hand. The potentials have no explicit long-range electrostatics. PET-MAD's energies favour large dipoles more than r²SCAN's do, so it probably exaggerates differences between layers. The slab's free faces can set its gap. The melt's height is fixed by an assumed volume for each oxide, which the added thickness mostly repeats.", "note": "This is one small glass. Its step scatters from glass to glass by 0.6 to 1.2 V, depending on the layer, so only the mean of many is a prediction. A state's shares are as the DFT code divides it among the atoms, and another division would give other shares.", "zero_of_the_shifts": "The blank only adds HfO₂ to HfO₂, which should shift nothing, yet its vacuum step lies 0.26 ± 0.05 V from that of the stack with no layer, for an unknown cause. So the zero of these shifts is unsure by about that much, and those from the blank were mostly more negative than the measured ones.", "threshold_shift_of_all_cells_V": {"mean": -1.309, "standard_error": 0.075, "cells": 128, "mean_from_the_stack_with_no_layer": -1.045}, "r2SCAN": {"vacuum_step_hafnia_less_silica_eV": 0.128, "slab_gap_eV": 3.655, "highest_filled_state_shares": {"O": 0.95, "Si": 0.0, "Hf": 0.05, "Na": 0.0, "Ti": 0.0}, "lowest_empty_state_shares": {"O": 0.22, "Si": 0.01, "Hf": 0.05, "Na": 0.0, "Ti": 0.72}, "threshold_shift_V": -2.072, "largest_force_left_eV_per_angstrom": 0.068, "dopants": {"Na": {"effective_coordination_number": 4.77, "oxygen_bond_angstrom": 2.397, "share_of_its_oxygens_on_Si": 0.43, "share_of_its_oxygens_on_Hf": 0.68}, "Ti": {"effective_coordination_number": 4.68, "oxygen_bond_angstrom": 1.887, "share_of_its_oxygens_on_Si": 0.33, "share_of_its_oxygens_on_Hf": 0.56}}, "Si_O_Si_bridges": 43, "oxygens_on_one_Si": 10, "O_O_bonds": 0}, "structure_from_the_learned_potentials": {"cell_angstrom": [10.5, 10.5, 29.0], "elements": "O O O O O Si Si O Si Si Si Si O O O O O O Si O O O Si O Si Si O Si Si O O O O O O Si O O O O Si O O O O Si Si Si O O O Si Si Si O O O O O O O Si O O O Si O O Si Si O O Hf Hf O Hf Hf O Hf O O O O O Hf O O O O Hf O O Hf Hf Hf Hf Hf O Hf O O Hf Hf O O O O O O O O Hf O O Hf O Hf O O O O O Hf O O Hf O O O O O Hf O O O O Hf O Hf O O O Hf O Na O Na O O O Na Ti Na Na O Ti O O Na", "tags": "111000101010110100111100010011000101110011101011010100111101110001110000212121122211121111122121111122212111222222222221211111122122211121121222111111111111111", "positions_angstrom": [[7.536, 0.59, 10.223], [0.993, 8.028, 9.432], [9.789, 8.725, 13.267], [3.056, 2.138, 5.59], [9.836, 2.84, 7.883], [6.588, 8.017, 8.84], [9.889, 7.167, 12.804], [6.633, 6.939, 7.636], [2.589, 8.253, 9.529], [5.746, 5.693, 7.148], [6.533, 3.671, 11.364], [9.728, 3.36, 6.329], [9.646, 9.711, 10.62], [3.877, 2.528, 12.531], [7.892, 8.933, 8.685], [3.166, 5.173, 12.941], [4.562, 0.267, 6.758], [6.863, 2.815, 7.823], [7.841, 6.379, 10.838], [2.022, 4.577, 15.472], [7.309, 2.456, 12.09], [6.532, 7.249, 10.305], [1.737, 2.535, 6.424], [1.404, 1.349, 7.5], [3.181, 6.99, 7.003], [0.086, 6.766, 9.883], [0.522, 5.616, 8.832], [4.098, 9.515, 7.624], [9.298, 10.288, 13.569], [2.164, 8.033, 13.332], [2.936, 9.624, 8.776], [5.341, 8.984, 8.513], [10.031, 4.957, 6.454], [10.258, 0.779, 12.628], [1.696, 6.51, 6.602], [0.262, 0.285, 11.168], [3.3, 8.198, 11.007], [1.591, 9.928, 11.354], [3.284, 7.019, 8.638], [5.412, 4.876, 8.509], [4.494, 1.062, 12.894], [0.476, 1.476, 10.058], [7.528, 4.797, 10.757], [1.871, 3.975, 7.192], [5.547, 4.505, 12.334], [6.883, 3.196, 6.228], [4.059, 7.915, 16.316], [4.24, 3.979, 13.24], [3.531, 8.483, 6.501], [5.196, 1.073, 14.328], [0.426, 2.668, 5.468], [2.632, 9.098, 12.271], [5.512, 3.273, 8.623], [0.095, 1.511, 8.456], [0.31, 6.695, 11.501], [8.974, 6.769, 9.752], [2.631, 7.258, 15.893], [0.026, 6.38, 14.057], [6.562, 4.777, 6.099], [5.498, 0.56, 11.729], [7.814, 10.462, 12.875], [8.591, 10.135, 9.467], [9.449, 0.382, 8.358], [4.343, 6.039, 6.423], [8.344, 2.953, 5.621], [7.079, 0.86, 11.756], [5.635, 2.984, 10.187], [8.35, 6.761, 12.331], [0.892, 5.282, 7.294], [4.426, 1.811, 6.381], [4.299, 2.592, 7.804], [5.72, 2.302, 5.533], [7.321, 1.74, 23.102], [0.407, 2.875, 19.154], [2.068, 0.596, 23.521], [0.107, 8.022, 19.383], [3.82, 1.746, 23.101], [4.637, 9.037, 15.302], [9.026, 0.251, 18.169], [2.065, 5.85, 23.529], [0.318, 3.0, 21.523], [9.068, 8.289, 23.471], [5.162, 6.746, 16.489], [2.041, 8.904, 19.627], [3.699, 2.945, 19.256], [5.573, 0.596, 23.525], [3.597, 6.145, 18.629], [4.623, 3.863, 14.779], [2.717, 1.87, 15.081], [7.259, 2.818, 19.364], [9.06, 4.17, 19.912], [0.316, 5.525, 21.715], [3.816, 7.0, 23.099], [1.896, 10.41, 18.064], [9.069, 9.657, 21.992], [5.606, 5.467, 18.068], [7.356, 8.006, 19.374], [5.545, 4.175, 19.854], [9.04, 5.423, 18.327], [8.972, 6.872, 19.862], [9.066, 5.848, 23.532], [0.317, 1.742, 23.102], [5.569, 9.661, 21.996], [5.489, 1.66, 19.48], [5.568, 5.852, 23.528], [2.594, 1.203, 19.411], [4.02, 8.848, 17.749], [2.026, 4.023, 19.914], [7.32, 0.274, 21.704], [5.567, 3.038, 23.476], [9.069, 3.034, 23.484], [2.067, 9.663, 21.993], [2.065, 8.291, 23.465], [0.317, 8.251, 21.512], [7.319, 6.997, 23.101], [0.317, 0.278, 21.706], [9.068, 4.407, 22.01], [7.327, 2.997, 21.523], [5.564, 8.292, 23.471], [4.59, 3.765, 17.451], [3.819, 8.252, 21.513], [2.183, 10.082, 16.132], [2.029, 6.182, 14.302], [0.094, 9.314, 17.838], [0.169, 6.633, 18.015], [5.711, 0.138, 18.23], [7.495, 6.676, 17.757], [7.323, 8.246, 21.515], [3.817, 5.524, 21.716], [5.573, 9.377, 19.845], [3.821, 0.278, 21.709], [5.568, 4.412, 22.007], [2.07, 3.037, 23.476], [7.338, 9.384, 17.813], [7.314, 4.173, 17.873], [7.31, 1.38, 17.718], [0.316, 6.999, 23.098], [0.332, 1.231, 17.832], [3.956, 7.803, 19.502], [9.067, 0.591, 23.522], [9.03, 9.461, 19.819], [7.32, 5.524, 21.715], [2.065, 4.41, 22.005], [3.82, 3.0, 21.519], [4.357, 6.139, 11.003], [2.269, 2.974, 17.667], [0.468, 8.705, 15.611], [9.06, 1.69, 19.541], [10.276, 3.964, 17.669], [4.406, 0.954, 16.967], [1.818, 5.33, 17.626], [3.747, 0.286, 15.416], [0.421, 1.946, 15.604], [6.97, 8.064, 15.888], [5.754, 6.844, 19.638], [3.184, 3.312, 16.086], [9.426, 0.082, 15.114], [3.416, 10.32, 13.023], [6.22, 2.608, 15.939]]}, "structure_after_r2SCAN": {"cell_angstrom": [10.5, 10.5, 29.0], "elements": "O O O O O Si Si O Si Si Si Si O O O O O O Si O O O Si O Si Si O Si Si O O O O O O Si O O O O Si O O O O Si Si Si O O O Si Si Si O O O O O O O Si O O O Si O O Si Si O O Hf Hf O Hf Hf O Hf O O O O O Hf O O O O Hf O O Hf Hf Hf Hf Hf O Hf O O Hf Hf O O O O O O O O Hf O O Hf O Hf O O O O O Hf O O Hf O O O O O Hf O O O O Hf O Hf O O O Hf O Na O Na O O O Na Ti Na Na O Ti O O Na", "tags": "111000101010110100111100010011000101110011101011010100111101110001110000212121122211121111122121111122212111222222222221211111122122211121121222111111111111111", "positions_angstrom": [[7.489, 0.572, 10.207], [0.965, 8.022, 9.403], [9.777, 8.674, 13.222], [3.056, 2.138, 5.59], [9.836, 2.84, 7.883], [6.588, 8.017, 8.84], [9.824, 7.123, 12.765], [6.633, 6.939, 7.636], [2.566, 8.243, 9.517], [5.746, 5.693, 7.148], [6.466, 3.625, 11.39], [9.728, 3.36, 6.329], [9.628, 9.696, 10.602], [3.852, 2.369, 12.572], [7.892, 8.933, 8.685], [3.073, 5.004, 12.947], [4.562, 0.267, 6.758], [6.863, 2.815, 7.823], [7.793, 6.344, 10.808], [1.803, 4.354, 15.42], [7.268, 2.406, 12.078], [6.502, 7.24, 10.29], [1.737, 2.535, 6.424], [1.404, 1.349, 7.5], [3.181, 6.99, 7.003], [0.046, 6.764, 9.862], [0.522, 5.616, 8.832], [4.098, 9.515, 7.624], [9.257, 10.226, 13.548], [2.095, 7.834, 13.268], [2.936, 9.624, 8.776], [5.341, 8.984, 8.513], [10.031, 4.957, 6.454], [10.231, 0.73, 12.63], [1.696, 6.51, 6.602], [0.248, 0.25, 11.176], [3.268, 8.144, 10.987], [1.555, 9.857, 11.359], [3.284, 7.019, 8.638], [5.412, 4.876, 8.509], [4.445, 0.9, 12.986], [0.478, 1.445, 10.059], [7.44, 4.77, 10.774], [1.871, 3.975, 7.192], [5.48, 4.397, 12.407], [6.883, 3.196, 6.228], [3.732, 7.652, 16.36], [4.156, 3.826, 13.282], [3.531, 8.483, 6.501], [5.066, 0.845, 14.448], [0.426, 2.668, 5.468], [2.56, 8.966, 12.275], [5.512, 3.273, 8.623], [0.095, 1.511, 8.456], [0.258, 6.665, 11.469], [8.933, 6.714, 9.714], [2.302, 7.053, 15.876], [-0.124, 6.264, 14.005], [6.562, 4.777, 6.099], [5.465, 0.466, 11.794], [7.797, 10.394, 12.82], [8.575, 10.142, 9.465], [9.449, 0.382, 8.358], [4.343, 6.039, 6.423], [8.344, 2.953, 5.621], [7.031, 0.81, 11.75], [5.586, 2.962, 10.184], [8.287, 6.75, 12.29], [0.892, 5.282, 7.294], [4.426, 1.811, 6.381], [4.299, 2.592, 7.804], [5.72, 2.302, 5.533], [6.919, 1.266, 23.123], [-0.008, 2.437, 19.244], [1.666, 0.122, 23.542], [-0.267, 7.606, 19.393], [3.418, 1.272, 23.123], [4.368, 8.776, 15.383], [8.664, -0.156, 18.224], [1.663, 5.376, 23.55], [-0.084, 2.526, 21.544], [8.666, 7.815, 23.492], [4.789, 6.449, 16.555], [1.658, 8.514, 19.673], [3.316, 2.546, 19.243], [5.171, 0.122, 23.546], [3.209, 5.755, 18.639], [4.476, 3.692, 14.83], [2.545, 1.637, 14.993], [6.865, 2.397, 19.396], [8.678, 3.717, 19.934], [-0.086, 5.051, 21.736], [3.414, 6.526, 23.12], [1.54, 10.024, 18.086], [8.667, 9.183, 22.014], [5.248, 5.094, 18.101], [6.983, 7.581, 19.397], [5.15, 3.754, 19.864], [8.673, 4.997, 18.365], [8.595, 6.436, 19.882], [8.664, 5.374, 23.553], [-0.085, 1.268, 23.123], [5.167, 9.187, 22.017], [5.096, 1.241, 19.503], [5.166, 5.378, 23.55], [2.145, 0.856, 19.421], [3.584, 8.533, 17.798], [1.63, 3.589, 19.908], [6.918, -0.2, 21.725], [5.165, 2.564, 23.497], [8.667, 2.56, 23.506], [1.665, 9.189, 22.014], [1.663, 7.817, 23.486], [-0.085, 7.777, 21.533], [6.917, 6.523, 23.122], [-0.085, -0.196, 21.728], [8.666, 3.933, 22.031], [6.925, 2.523, 21.544], [5.162, 7.818, 23.492], [4.28, 3.394, 17.462], [3.417, 7.778, 21.534], [1.864, 9.878, 16.122], [1.854, 5.968, 14.282], [-0.251, 8.913, 17.841], [-0.207, 6.216, 18.037], [5.344, -0.262, 18.253], [7.126, 6.264, 17.778], [6.921, 7.772, 21.536], [3.415, 5.05, 21.737], [5.189, 8.95, 19.852], [3.419, -0.196, 21.73], [5.166, 3.938, 22.028], [1.668, 2.563, 23.498], [6.971, 8.977, 17.834], [6.946, 3.764, 17.908], [6.947, 0.978, 17.767], [-0.086, 6.525, 23.12], [-0.042, 0.834, 17.91], [3.566, 7.404, 19.525], [8.665, 0.117, 23.544], [8.654, 9.012, 19.83], [6.918, 5.05, 21.736], [1.663, 3.936, 22.026], [3.418, 2.526, 21.541], [4.291, 6.121, 11.227], [1.973, 2.594, 17.554], [0.196, 8.471, 15.586], [8.658, 1.244, 19.614], [9.915, 3.524, 17.718], [4.047, 0.623, 17.033], [1.418, 4.899, 17.651], [3.456, 0.038, 15.436], [0.242, 1.742, 15.802], [6.622, 7.666, 15.953], [5.368, 6.436, 19.665], [2.949, 3.058, 16.065], [9.311, -0.028, 15.097], [3.371, 10.144, 13.045], [6.031, 2.338, 16.016]]}, "run_times": ["melt and quench of 2 cells with the learned potential PET-MAD, 64 runs (159 atoms): 2,550 to 6,234 s each on 4 vCPUs (AMD EPYC, Intel Xeon).", "r²SCAN relaxation, 128 runs (159 atoms): 99 to 938 s each on 16 vCPUs (AMD EPYC, Intel Xeon).", "HSE06 single point, 4 runs (159 atoms): 542 to 815 s each on 16 vCPUs (AMD EPYC, Intel Xeon)."]}